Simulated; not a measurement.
{"formula": "YBiO3", "space_group": "R3c", "property": "Raman spectrum", "method": {"name": "harmonic modes at Γ, from force constants, Born charges and Raman tensors by perturbation theory in r²SCAN, with Placzek's formula for a powder's areas at 532 nm and 300 K, off resonance", "program": "The DFT code, with our own scripts for the modes, their symmetries and their areas", "known_error": "In our tests on 40 insulators, half of 110 measured Raman lines were met within 1.4%, and nine in ten within 7%; the line of largest area was the one that is measured strongest in 8 of 10 crystals (whose spectra we took from memory), and no efficiency was set against a measured one."}, "notes": ["Strongest means of largest area. Widths aren't calculated, and a narrow line may stand taller.", "Only a few kinds of bond are examined in naming a mode's motion, so it may also stretch others.", "Polar modes are given at their transverse frequencies, with only the Raman area that is scattered within about 15 cm⁻¹ of those. Their longitudinal and oblique waves scatter at other frequencies, and are left out of the lines, the total and the shares.", "The vibrations are calculated without spin–orbit coupling, which can shift them with such heavy atoms.", "Stability away from Γ wasn't calculated.", "The remaining notes are on the crystal's structure and ground state.", "With spin–orbit coupling a gap in r²SCAN is usually too narrow, so it needn't be nearer the real one than the gap without."], "caution": "Some of these results are doubtful; see the notes after them.", "structure": {"cell": {"a": 6.055, "c": 15.025}, "sites": [["Y", "6a", 0, 0, 0], ["Bi", "6a", 0, 0, 0.2119], ["O", "18b", 0.0464, 0.2907, 0.1118]], "relaxed_in": "r²SCAN", "starting_structure": "a calculated one from the Materials Project"}, "values": {"lines_allowed_by_symmetry": 13, "strongest_line_cm-1": 156, "strongest_line_percent_of_area": 24, "strongest_line_efficiency_1e-9_per_cm_per_sr": 940, "total_efficiency_1e-9_per_cm_per_sr": 3800, "lines": [{"frequency_cm-1": 77, "symmetry": "E", "area_percent_of_strongest": 96, "kinetic_energy_and_motion": "Bi 86%"}, {"frequency_cm-1": 139, "symmetry": "E", "area_percent_of_strongest": 85, "kinetic_energy_and_motion": "Y 41%, Bi 41%, O 18%"}, {"frequency_cm-1": 156, "symmetry": "A1", "area_percent_of_strongest": 100, "kinetic_energy_and_motion": "Y 36%, O 36%, Bi 28%; stretches Bi–O"}, {"frequency_cm-1": 209, "symmetry": "E", "area_percent_of_strongest": 5, "kinetic_energy_and_motion": "Y 78%, O 16%"}, {"frequency_cm-1": 213, "symmetry": "A1", "area_percent_of_strongest": 9, "kinetic_energy_and_motion": "O 66%, Y 27%; stretches Bi–O"}, {"frequency_cm-1": 253, "symmetry": "E", "area_percent_of_strongest": 24, "kinetic_energy_and_motion": "O 83%, Y 16%"}, {"frequency_cm-1": 266, "symmetry": "E", "area_percent_of_strongest": 18, "kinetic_energy_and_motion": "O 78%, Y 20%; stretches Bi–O"}, {"frequency_cm-1": 311, "symmetry": "E", "area_percent_of_strongest": 11, "kinetic_energy_and_motion": "O 98%"}, {"frequency_cm-1": 316, "symmetry": "A1", "area_percent_of_strongest": 20, "kinetic_energy_and_motion": "O 86%; stretches Y–O and Bi–O"}, {"frequency_cm-1": 377, "symmetry": "E", "area_percent_of_strongest": 3, "kinetic_energy_and_motion": "O 97%; stretches Bi–O"}, {"frequency_cm-1": 429, "symmetry": "E", "area_percent_of_strongest": 4, "kinetic_energy_and_motion": "O 94%; stretches Y–O"}, {"frequency_cm-1": 454, "symmetry": "E", "area_percent_of_strongest": 15, "kinetic_energy_and_motion": "O 96%; stretches Y–O"}, {"frequency_cm-1": 492, "symmetry": "A1", "area_percent_of_strongest": 18, "kinetic_energy_and_motion": "O 98%; stretches Y–O"}], "optical_modes_by_where_symmetry_allows_them": {"Raman and infrared": "4A1 + 9E", "neither Raman nor infrared": "5A2"}, "mean_electronic_permittivity": 4.87}, "ground_state": {"method": "r²SCAN", "program": "dft", "energy_above_hull_meV_per_atom": 65, "magnetic_order": "none"}, "notes_on_the_results": {"notes": ["The line at 77 cm⁻¹ is 96% as strong as the strongest, so a small error could make them change places.", "In the vibration at 156 cm⁻¹, with the largest move of an atom taken as 0.1 Å, the first-order changes of length include +0.02 to +0.03 Å for Y–O (2.22 to 2.35 Å long) and −0.11 to +0.08 Å for Bi–O (2.22 to 2.64 Å long, and changing most at 2.64).", "The remaining notes are on the crystal's structure and ground state.", "Another structure of this formula, one built by analogy in space group C2/c, lies 14 meV per atom below the crystal.", "Without spin–orbit coupling, a wide gap in r²SCAN of an oxide of Bi is typically within about 10% of the measured edge of absorption."]}, "run_times": {"this_property": ["r²SCAN DFPT Γ-point phonons, permittivity and Born charges with their ground state (10 atoms, 4×4×4 k-mesh, further k-points of its own for the field's response): 20 s on 16 vCPUs (AMD EPYC).", "r²SCAN DFPT Raman tensors and χ⁽²⁾ with their ground state (10 atoms, 3×3×3 k-mesh, 4×4×4 k-mesh for the density and further k-points of its own for the field's response): 23 s on 16 vCPUs (AMD EPYC).", "Together these used 11 vCPU-minutes."]}}